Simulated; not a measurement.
{"formula": "MgSc2S4", "space_group": "Fd-3m", "property": "Bader charges", "method": {"name": "r²SCAN, with Bader's analysis of the density", "program": "our DFT code", "known_error": "In our tests on over 100 crystals, our DFT code's and VASP's mean charges of an element differed by 0.01 e in the median, and by about 0.3 e at most, in perchlorates, where our DFT code's match a calculation with all the electrons."}, "notes": ["A Bader charge is not an oxidation state: in a salt it's usually smaller, and in an alloy it also counts how the atoms share the space.", "Our own script averages the atoms' charges, and gives any maximum of the density on a bond between two like atoms of a non-metal or metalloid to those atoms.", "The remaining notes are on the crystal's structure and ground state.", "The gap in r²SCAN is typically 20 to 30% too narrow, by our tests."], "values": {"mean_charges_e": {"Mg": 1.69, "Sc": 1.9, "S": -1.37}, "mean_basin_volumes_Å3": {"Mg": 6.5, "Sc": 10.1, "S": 31.2}}, "structure": {"origin_choice": 2, "cell": {"a": 10.663}, "sites": [["Mg", "8a", 0.125, 0.125, 0.125], ["Sc", "16d", 0.5, 0.5, 0.5], ["S", "32e", 0.2577, 0.2577, 0.2577]], "relaxed_in": "r²SCAN", "starting_structure": "a measured one from the Crystallography Open Database"}, "ground_state": {"method": "r²SCAN", "program": "our DFT code", "energy_above_hull_meV_per_atom": 0, "magnetic_order": "none"}, "run_times": {"this_property": ["Our DFT code, r²SCAN single point with Bader charges (14 atoms, 5×5×5 k-mesh): 6 s on 4 vCPUs (AMD EPYC)."]}}